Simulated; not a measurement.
{"formula": "Ca4MgTe5", "space_group": "R-3m", "property": "electronic permittivity and Born charges", "method": {"name": "HSE06 perturbation theory, with the ions held, on the structure from r²SCAN+rVV10", "program": "dft", "known_error": "In our tests of HSE06 on 19 crystals without moments, the electronic permittivity was typically 2% from the measured one, and at worst 35% too low."}, "notes": ["The indices and the reflectance, at normal incidence, hold well below the gap and above the vibrations, and the polarisability is by Clausius and Mossotti's relation. A single permittivity is a mean over directions, and the single index and the reflectance follow from the mean electronic permittivity. The principal indices are listed lowest first, and the birefringence is their spread.", "Tensors have x along a and y in the plane of a and b, and a Born tensor is that of the atom at its site's listed position, with a row for each direction of the field. An element's sites are numbered in the structure's order.", "The structure's stability wasn't tested in HSE06.", "The values leave out spin–orbit coupling.", "The remaining notes are on the crystal's structure and ground state.", "The gap in r²SCAN+rVV10 is typically 20 to 30% too narrow, by our tests.", "With spin–orbit coupling a gap in r²SCAN+rVV10 is usually too narrow, so it needn't be nearer the real one than the gap without."], "caution": "Some of these results are doubtful; see the notes after them.", "structure": {"cell": {"a": 4.426, "c": 54.367}, "sites": [["Ca", "6c", 0, 0, 0.2008], ["Ca", "6c", 0, 0, 0.3978], ["Mg", "3a", 0, 0, 0], ["Te", "3b", 0, 0, 0.5], ["Te", "6c", 0, 0, 0.0985], ["Te", "6c", 0, 0, 0.3036]], "relaxed_in": "r²SCAN+rVV10", "starting_structure": "a calculated one from the Alexandria database"}, "values": {"electronic_permittivity": 6.12, "refractive_index": 2.47, "principal_refractive_indices": [2.473, 2.475, 2.475], "birefringence": 0.003, "reflectance_below_the_gap": 0.18, "electronic_polarisability_Å3_per_formula_unit": 46.3, "electronic_permittivity_tensor": [[6.13, 0, 0], [0, 6.13, 0], [0, 0, 6.11]], "born_charges_e": [{"site": "Ca1", "mean": 2.36, "tensor": [[2.3, 0, 0], [0, 2.3, 0], [0, 0, 2.48]]}, {"site": "Ca2", "mean": 2.38, "tensor": [[2.34, 0, 0], [0, 2.34, 0], [0, 0, 2.46]]}, {"site": "Mg", "mean": 2.56, "tensor": [[2.75, 0, 0], [0, 2.75, 0], [0, 0, 2.18]]}, {"site": "Te1", "mean": -2.36, "tensor": [[-2.31, 0, 0], [0, -2.31, 0], [0, 0, -2.48]]}, {"site": "Te2", "mean": -2.36, "tensor": [[-2.31, 0, 0], [0, -2.31, 0], [0, 0, -2.47]]}, {"site": "Te3", "mean": -2.47, "tensor": [[-2.55, 0, 0], [0, -2.55, 0], [0, 0, -2.31]]}]}, "ground_state": {"method": "r²SCAN+rVV10", "program": "dft", "energy_above_hull_meV_per_atom": 18, "magnetic_order": "none"}, "notes_on_the_results": {"notes": ["Those differ slightly, which adds to the error of any difference between the runs, and can by itself fail a check.", "The field's first k-mesh was too coarse, so HSE06's response is from a finer one."]}, "run_times": {"this_property": ["HSE06 single point (10 atoms, 16 k-points): 13 s on 16 vCPUs (Intel Xeon).", "HSE06 DFPT permittivity and Born charges with their ground state (10 atoms, 16 k-points): 9.9 min on 16 vCPUs (AMD EPYC).", "r²SCAN DFPT permittivity and Born charges with their ground state (10 atoms, 16 k-points): 1.9 min on 4 vCPUs (AMD EPYC).", "r²SCAN DFPT permittivity and Born charges with their ground state (10 atoms, 64 k-points, further k-points of its own for the field's response): 26 s on 16 vCPUs (AMD EPYC).", "HSE06 DFPT permittivity and Born charges with their ground state (10 atoms, 64 k-points, further k-points of its own for the field's response): 85 s on 32 vCPUs (AMD EPYC).", "Together these used 3.7 vCPU-hours."]}}